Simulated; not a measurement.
{"formula": "Tl2NpTe3", "space_group": "C2/m", "property": "magnetic ground state among collinear orders", "method": {"name": "r²SCAN+rVV10", "program": "dft", "known_error": "On compounds of Ce, Yb and the actinides in our tests, it told rightly whether a magnet has a net moment or is an antiferromagnet in 29 of 41, and gave moments to 30 of 43 that have no magnetic order."}, "notes": ["The moments are spins alone, and a site's is that within a sphere whose radius is about 0.4 of its atom's shortest bond.", "The values with spin–orbit coupling rest on a further run, with no atom moved and the spins started along c. All the others leave it out. A small change in an actinide's spin doesn't show that the coupling matters little.", "A partly filled 5f shell has several states in r²SCAN, and a calculation can end in one that is up to 0.1 eV per atom above the lowest, with another gap and another ranking of the magnetic orders.", "The moments on neptunium are the spins alone, without the orbital moment, which opposes the spin and is usually as large or larger. The real moments on neptunium, and their order, may be quite different, or they may vanish."], "caution": "Some of these results are doubtful; see the notes after them.", "values": {"magnetic_order": "antiferromagnetic", "kind_of_order_is_decided_in_this_method": true, "net_moment_μB_per_formula_unit": 0.0, "site_moments_μB": {"Np": [3.36, -3.36]}, "with_spin_orbit": {"sizes_of_spin_moments_μB": {"Np": 3.17}}, "without_it_on_the_same_k_points": {"sizes_of_spin_moments_μB": {"Np": 3.37}}}, "structure": {"cell": {"a": 7.959, "b": 13.531, "c": 8.309, "beta": 107.89}, "sites": [["Tl", "2a", 0, 0, 0], ["Tl", "2d", 0, 0.5, 0.5], ["Tl", "4g", 0, 0.3468, 0], ["Np", "4h", 0, 0.1698, 0.5], ["Te", "4i", 0.2068, 0, 0.7099], ["Te", "8j", 0.2403, 0.182, 0.2721]], "relaxed_in": "r²SCAN+rVV10", "starting_structure": "a calculated one from the Alexandria database"}, "ground_state": {"method": "r²SCAN+rVV10", "program": "dft", "energy_above_hull_meV_per_atom": 38}, "notes_on_the_results": {"notes": ["By their coarse meshes of k-points, the list's energies can be several meV off.", "Spins are opposed in all of the Np–Np pairs at 4.53 Å and in all at 4.59 Å. The spins form alternating (110) layers, 2.2 to 4.4 Å apart.", "This is the lowest state found from 13 collinear starts. The list's distances and energies, per Np, are from rougher runs with fewer k-points, on the structure relaxed from parallel spins. With the two compared states relaxed and with the full k-points, this state lies 6.8 meV per Np below parallel spins. The order that is lowest in the list ends 0.8 meV per Np above this one. The list leaves out further states, from +5.7 up. In the list, the states at −6.2 and 0 are metals.", "In r²SCAN+rVV10, a gap as narrow as this crystal's is often half the real one, or less."]}}